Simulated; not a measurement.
{"formula": "ZrVO4", "space_group": "C2/m", "property": "relaxed structure and formation energy", "method": {"name": "r²SCAN+U (U = 1 eV on V)", "program": "dft", "known_error": "On oxides and halides with a U in our tests, it missed measured formation enthalpies by 0.03 eV per atom and volumes by 1% on average. Its competing phases and elements may have used one too. Put on one zero, their energies agreed within 0.13 meV per atom in nine of ten, but about one magnetic run in fifty ended in another state."}, "notes": ["A learned potential took the relaxation's first steps, and DFT finished it. No distortion of lower symmetry was looked for, except any that an order of spins or orbitals brings, so the crystal may be unstable against one.", "The hull is built from a list of measured and predicted phases of these elements, in the same method. Most of those were relaxed by a learned potential and then loosely by DFT, which in a few left the potential's cell as it was.", "The energies of the metals with a U, and of O₂, F₂ and Cl₂, each have a shift that is fitted to measured formation enthalpies.", "A label such as O1 counts that element's sites, in the structure's order.", "The formation energy is relative to ω-Zr (not its usual form), V's fitted energy and O₂'s fitted energy.", "Its gap is called direct or indirect in the zone of the magnetic cell, which is twice as large as the crystal's primitive cell and folds its bands.", "In our tests on six oxides and oxyhalides of Ti or V with one d electron, the gap in r²SCAN with a U was 0.1 to 0.7 eV too narrow in three, but about 0.8 too wide in the three whose measured gaps are only 0.1 to 0.2 eV.", "r²SCAN+U can choose the wrong magnetic order, or give one to a crystal that really has none.", "A U can give moments to a compound with one d electron that really has none, as it does the metal SrVO₃, and VO₂, whose ions really pair."], "caution": "Some of these results are doubtful; see the notes after them.", "structure": {"cell": {"a": 12.787, "b": 3.865, "c": 6.688, "beta": 107.46}, "sites": [["Zr", "4i", 0.1047, 0, 0.2123], ["V", "4i", 0.1951, 0, 0.7961], ["O", "4i", 0.0608, 0, 0.8799], ["O", "4i", 0.1284, 0, 0.5388], ["O", "4i", 0.2654, 0, 0.1387], ["O", "4i", 0.3448, 0, 0.7664]], "relaxed_in": "r²SCAN+U (U = 1 eV on V)", "before_relaxation": {"source": "a calculated one from the Alexandria database", "space_group": "C2/m", "cell": {"a": 12.979, "b": 3.929, "c": 6.754, "beta": 107.31}, "sites": [["Zr", "4i", 0.1031, 0, 0.2144], ["V", "4i", 0.1974, 0, 0.8013], ["O", "4i", 0.0607, 0, 0.8788], ["O", "4i", 0.1308, 0, 0.5384], ["O", "4i", 0.2638, 0, 0.1352], ["O", "4i", 0.3464, 0, 0.7709]]}}, "values": {"formation_energy_eV_per_atom": -3.097, "energy_above_hull_meV_per_atom": 56, "band_gap_eV": 1.5, "gap_is_direct": false, "least_direct_gap_eV": 1.54, "density_g_per_cm3": 4.34, "volume_Å3_per_atom": 13.14, "magnetic_order": "antiferromagnetic", "kind_of_order_is_decided_in_this_method": false, "net_moment_μB_per_formula_unit": 0.0, "dimensions_of_bonding": 3, "is_polar": false, "nearest_neighbours_Å": {"V–O": 1.68, "Zr–O": 2.02}, "neighbours": {"Zr": "6 O at 2.02 to 2.25 Å", "V": "6 O (1 at 1.68 and 5 at 1.96 to 2.20 Å) [VO₆ octahedron, uneven bonds, angles 77 to 104°]", "O1": "1 V at 1.96 Å and 2 Zr at 2.02 and 2.12 Å", "O2": "1 V at 1.68 Å and 1 Zr at 2.11 Å (V–O–Zr 159°)", "O3": "3 V (2 at 2.01 and 1 at 2.20 Å) and 1 Zr at 2.25 Å", "O4": "1 V at 1.98 Å and 2 Zr at 2.03 Å"}, "shortest_distances_of_other_pairs_Å": {"Zr–V": 3.22, "Zr–Zr": 3.27, "V–V": 3.29}, "lowest_mixture_of_other_formulas": [{"formula": "ZrO2", "space_group": "P2_1/c", "share_of_atoms": 0.5, "formation_energy_eV_per_atom": -3.841, "structure_is_from": "the Materials Project"}, {"formula": "VO2", "space_group": "P2_1/c", "share_of_atoms": 0.5, "formation_energy_eV_per_atom": -2.465, "structure_is_from": "our own calculations"}], "energy_above_that_mixture_meV_per_atom": 56}, "notes_on_the_results": {"notes": ["Through its 6 O, Zr shares edges with 1 Zr and 3 V, and corners with 2 Zr (Zr–O–Zr 145°) and 2 V. Through its 6 O, V shares edges with 3 Zr and 2 V, and corners with 2 Zr and 2 V (V–O–V 148°).", "Another structure of this formula, one from Alexandria in space group P2/c, lies 51 meV per atom below the crystal. That structure has a formation energy of −3.147 eV per atom and 10.4 Å³ per atom, and is listed with 12 atoms in its primitive cell. On its own mesh of k-points, that structure's gap is 0.8 eV in r²SCAN+U (a full calculation may find another magnetic order, and a gap that differs by about 1 eV).", "The magnetic order is undecided, since the lowest states are too close to rank with confidence.", "The gap depends on the order: in r²SCAN+U and on the same k-points, another state, with a net moment of 1.0 μB per formula unit, has a gap that is 0.08 eV narrower.", "Occupations of the d shells' natural orbitals, out of 1 for each spin, with U = 1 eV on V: V, majority 0.98, 0.35, 0.27 × 2, 0.24 and minority 0.31, 0.25, 0.20, 0.19, 0.10.", "The electrons with a U may settle in several states, and this is the lowest that a search found in this cell."]}, "run_times": {"relaxation_and_ground_state": ["The learned potential PET-OMat, first guess at the structure, which DFT may not use (12 atoms): 9 s on 4 vCPUs (Intel Xeon).", "r²SCAN+U single point, 10 runs: from 7 s (12 atoms, 72 k-points, light settings) to 27 s (12 atoms, 72 k-points, spin-polarised, light settings) on 4 vCPUs, summing to 2.1 min.", "r²SCAN+U single point, 15 runs (spin-polarised): from 5 s (24 atoms, 36 k-points, light settings) to 32 s (48 atoms, 48 k-points, light settings) on 16 vCPUs (AMD EPYC), summing to 2.6 min.", "r²SCAN+U search for the lowest filling of the orbitals, 2 runs (spin-polarised, light settings): 13 s (12 atoms, 16 k-points) and 13 s (24 atoms, 8 k-points) on 4 vCPUs (AMD EPYC).", "r²SCAN+U relaxation (12 atoms, 72 k-points, spin-polarised, 8 steps): 15 s on 16 vCPUs (AMD EPYC).", "r²SCAN+U single point with band energies, 3 runs (24 atoms, 120 k-points, spin-polarised): from 15 s (bands at 23 k-points) to 25 s (bands at 94 k-points) on 16 vCPUs (AMD EPYC), summing to 58 s.", "Together these used 72 vCPU-minutes."]}}